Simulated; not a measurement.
{"formula": "BaSrSn", "space_group": "F-43m", "property": "relaxed structure and formation energy", "method": {"name": "r²SCAN", "program": "dft", "known_error": "On alloys and other crystals with few anions or none in our tests, it missed measured formation enthalpies by 0.05 eV per atom and volumes by 1.5% on average. Its competing phases and elements may have used any of our builds. Put on one zero, their energies agreed within 0.13 meV per atom in nine of ten, but about one magnetic run in fifty ended in another state."}, "notes": ["A learned potential took the relaxation's first steps, and DFT finished it. No distortion of lower symmetry was looked for, except any that an order of spins or orbitals brings, so the crystal may be unstable against one.", "The values with spin–orbit coupling rest on a further run, with no atom moved. All the others leave it out.", "The hull is built from a list of measured and predicted phases of these elements, in the same method. Most of those were relaxed by a learned potential and then loosely by DFT, which in a few left the potential's cell as it was.", "The formation energy is relative to bcc Ba, fcc Sr (ferromagnetic in r²SCAN, unlike the real metal; the moments lower that metal by about 8 meV per Sr atom) and grey Sn."], "caution": "Some of these results are doubtful; see the notes after them.", "values": {"formation_energy_eV_per_atom": -0.723, "energy_above_hull_meV_per_atom": 68, "cohesive_energy_eV_per_atom": 3.09, "band_gap_eV": 0.52, "gap_is_direct": true, "least_direct_gap_eV": 0.52, "density_g_per_cm3": 4.09, "volume_Å3_per_atom": 46.52, "magnetic_order": "none", "formation_energy_with_spin_orbit_eV_per_atom": -0.725, "band_gap_with_spin_orbit_eV": 0.48, "least_direct_gap_with_spin_orbit_eV": 0.48, "dimensions_of_bonding": 3, "is_polar": false, "nearest_neighbours_Å": {"Ba–Sn": 3.57, "Sr–Sn": 3.57}, "neighbours": {"Ba": "4 Sn at 3.57 Å and 6 Sr at 4.12 Å", "Sr": "4 Sn at 3.57 Å and 6 Ba at 4.12 Å", "Sn": "4 Sr at 3.57 Å and 4 Ba at 3.57 Å"}, "lowest_mixture_of_other_formulas": [{"formula": "BaSr3Sn2", "space_group": "Pmc2_1", "share_of_atoms": 0.667, "formation_energy_eV_per_atom": -0.768, "structure_is_from": "Alexandria"}, {"formula": "Ba2Sn", "space_group": "Pnma", "share_of_atoms": 0.333, "formation_energy_eV_per_atom": -0.769, "structure_is_from": "the Materials Project"}], "energy_above_that_mixture_meV_per_atom": 45}, "structure": {"cell": {"a": 8.234}, "sites": [["Ba", "4a", 0, 0, 0], ["Sr", "4b", 0.5, 0.5, 0.5], ["Sn", "4c", 0.25, 0.25, 0.25]], "relaxed_in": "r²SCAN", "before_relaxation": {"source": "a calculated one from the Open Quantum Materials Database", "space_group": "F-43m", "cell": {"a": 8.236}, "sites": [["Ba", "4a", 0, 0, 0], ["Sr", "4b", 0.5, 0.5, 0.5], ["Sn", "4c", 0.25, 0.25, 0.25]]}}, "notes_on_the_results": {"notes": ["With a gap as narrow as this crystal's, r²SCAN can put the wrong valley lowest, as it does in Ge.", "The crystal lies 68 meV per atom above another structure of this formula, one built by analogy with a form of BaCaSn, in space group Pnma. That structure has a formation energy of −0.791 eV per atom and 41.5 Å³ per atom, and is listed with 12 atoms in its primitive cell. On its own mesh of k-points, that structure's gap is 0.3 eV in r²SCAN (a full calculation, which looks between those k-points, may find it up to 1 eV narrower, or closed).", "No moments survive from a start with parallel spins.", "The band gap is direct, at X.", "At its size, the gap in r²SCAN is typically 20 to 40% too narrow, by our tests, and can be under half the real one."]}, "run_times": {"relaxation_and_ground_state": ["The learned potential PET-MAD, first guess at the structure, which DFT may not use (3 atoms): 9 s on 4 vCPUs (AMD EPYC).", "r²SCAN single point, 2 runs (3 atoms): 6 s (5×5×5 k-mesh) and 9 s (4×4×4 k-mesh, spin-polarised) on 4 vCPUs (Intel Xeon).", "r²SCAN relaxation, 2 runs (3 atoms): 8 s (5×5×5 k-mesh, 3 steps) and 8 s (7×7×7 k-mesh, 2 steps) on 4 vCPUs (Intel Xeon).", "r²SCAN single point with band energies, 2 runs (3 atoms, 6×6×6 k-mesh): 8 s (bands at 12 k-points) and 13 s (bands at 48 k-points) on 4 vCPUs (Intel Xeon).", "r²SCAN+SOC single point with band energies (3 atoms, 5×5×5 k-mesh, bands at 6 k-points): 11 s on 4 vCPUs (Intel Xeon).", "Together these used 4.8 vCPU-minutes."]}}